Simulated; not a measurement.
{"formula": "KTaP2O6(P2O7)", "space_group": "P2_12_12_1", "property": "Bader charges", "method": {"name": "r²SCAN, with Bader's analysis of the density", "program": "our DFT code", "known_error": "In our tests on over 100 crystals, our DFT code's and VASP's mean charges of an element differed by 0.01 e in the median, and by about 0.3 e at most, in perchlorates, where our DFT code's match a calculation with all the electrons."}, "notes": ["Sites are numbered by element in the order of the structure's list, and are given only where an element's atoms differ by 0.05 e or more.", "A Bader charge is not an oxidation state: in a salt it's usually smaller, and in an alloy it also counts how the atoms share the space.", "Our own script averages the atoms' charges, and gives any maximum of the density on a bond between two like atoms of a non-metal or metalloid to those atoms.", "The values leave out spin–orbit coupling.", "The remaining notes are on the crystal's structure and ground state.", "In a wide-gap oxide of Ti, V, Nb, Ta, Mo or W, the gap in r²SCAN is typically 0 to 15% below the measured edge of absorption, by our tests.", "With spin–orbit coupling a gap in r²SCAN is usually too narrow, so it needn't be nearer the real one than the gap without."], "caution": "The crystal's structure or ground state is in some doubt; see the notes after the results.", "structure": {"cell": {"a": 7.072, "b": 8.453, "c": 17.972}, "sites": [["K", "4a", 0.2402, 0.2006, 0.024], ["Ta", "4a", 0.2273, 0.7812, 0.7906], ["P", "4a", 0.0587, 0.7868, 0.073], ["P", "4a", 0.0803, 0.3921, 0.5729], ["P", "4a", 0.0992, 0.8418, 0.3207], ["P", "4a", 0.0984, 0.4005, 0.8344], ["O", "4a", 0.0083, 0.2688, 0.5119], ["O", "4a", 0.0052, 0.8328, 0.8542], ["O", "4a", 0.042, 0.557, 0.5543], ["O", "4a", 0.0523, 0.8414, 0.4], ["O", "4a", 0.0683, 0.3005, 0.2317], ["O", "4a", 0.0833, 0.8321, 0.7022], ["O", "4a", 0.0989, 0.399, 0.9158], ["O", "4a", 0.1168, 0.2394, 0.3828], ["O", "4a", 0.1346, 0.563, 0.7976], ["O", "4a", 0.15, 0.9361, 0.0919], ["O", "4a", 0.185, 0.9974, 0.2905], ["O", "4a", 0.1978, 0.6384, 0.0787], ["O", "4a", 0.2436, 0.7075, 0.2961]], "relaxed_in": "r²SCAN", "starting_structure": "a calculated one from the Materials Project"}, "values": {"mean_charges_e": {"K": 0.9, "Ta": 3.18, "P": 3.88, "O": -1.51}, "charges_of_unlike_sites_e": {"O1": -1.6, "O2": -1.47, "O3": -1.53, "O4": -1.52, "O5": -1.44, "O6": -1.43, "O7": -1.52, "O8": -1.48, "O9": -1.45, "O10": -1.52, "O11": -1.45, "O12": -1.6, "O13": -1.6}, "mean_basin_volumes_Å3": {"K": 18.8, "Ta": 8.9, "P": 3.0, "O": 17.3}}, "ground_state": {"method": "r²SCAN", "program": "our DFT code", "energy_above_hull_meV_per_atom": 0, "magnetic_order": "none"}, "notes_on_the_results": {"notes": ["The remaining notes are on the crystal's structure and ground state.", "The ground state's band edges weren't searched for again with spin–orbit coupling, so its gap with that may be too wide."]}, "run_times": {"this_property": ["Our DFT code, r²SCAN single point with Bader charges (76 atoms, 48 k-points): 83 s on 16 vCPUs (AMD EPYC)."]}}